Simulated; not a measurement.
{"series": "Splitting the dimer of AlIZ2, in the gas", "what_changes": "the ligand Z", "about": "These values are gathered from the members' own records, and the series may have further members that aren't given here. A pair of members is compared in the methods that have both. The methods disagree on it if two put it in opposite orders, each by more than any stated margin, and it's otherwise too close to tell if one is within that margin. Signs are counted likewise. A percentage is null where the mean size is within the margin. Agreement between methods doesn't show that they're right.", "quantities": [{"quantity": "the reaction's enthalpy at 298 K, in kJ/mol", "methods_and_checks": ["Single points, in Gaussian bases, on PBE0-D3(BJ) structures, with shared vibrational and spin–orbit terms. CCSD(T) is in a triple-zeta basis, with MP2's correction to quadruple zeta. A member may never have been made. The check that follows covers only the members that are marked as within it. On 20 measured enthalpies of splitting dimers (halides of Li, Na, K, Al, Ga, In, Sn and Fe, and Al2Me6), ωB97M-V is off by a mean of 5 kJ/mol (3.1%), and passes the marks that were set beforehand."], "members": [{"member": "AlH2I (Z = H)", "note": "The dimer is bridged by 2 H.", "ωB97M-V": 118.1, "PBE0-D3(BJ)": 133.3, "r²SCAN-D4": 133.7, "ωB97M(2)": 120.1, "CCSD(T)": 124.3}, {"member": "AlMe2I (Z = Me)", "note": "It's within the check. The dimer is bridged by 2 I.", "ωB97M-V": 113.8, "PBE0-D3(BJ)": 121.5, "r²SCAN-D4": 112.7, "ωB97M(2)": 109.6, "CCSD(T)": 112.6}], "agreement": {"margin": 4.0, "all methods": {"on_each_member's_sign": {"agree": 2, "disagree": 0}, "on_each_pair's_order": {"agree": 1, "disagree": 0}}, "PBE0-D3(BJ) against ωB97M-V": {"on_each_member's_sign": {"agree": 2, "disagree": 0}, "on_each_pair's_order": {"agree": 1, "disagree": 0}, "mean_difference": 11.5, "mean_absolute_difference_as_percent_of_the_mean_size": 9.9, "mean_absolute_difference_in_changes_between_members_as_percent_of_their_mean_size": 174.4}, "r²SCAN-D4 against ωB97M-V": {"on_each_member's_sign": {"agree": 2, "disagree": 0}, "on_each_pair's_order": {"agree": 1, "disagree": 0}, "mean_difference": 7.25, "mean_absolute_difference_as_percent_of_the_mean_size": 7.2, "mean_absolute_difference_in_changes_between_members_as_percent_of_their_mean_size": 388.4}, "ωB97M(2) against ωB97M-V": {"on_each_member's_sign": {"agree": 2, "disagree": 0}, "on_each_pair's_order": {"agree": 1, "disagree": 0}, "mean_difference": -1.1, "mean_absolute_difference_as_percent_of_the_mean_size": 2.7, "mean_absolute_difference_in_changes_between_members_as_percent_of_their_mean_size": 144.2}, "CCSD(T) against ωB97M-V": {"on_each_member's_sign": {"agree": 2, "disagree": 0}, "on_each_pair's_order": {"agree": 1, "disagree": 0}, "mean_difference": 2.5, "mean_absolute_difference_as_percent_of_the_mean_size": 3.2, "mean_absolute_difference_in_changes_between_members_as_percent_of_their_mean_size": 172.1}}}]}